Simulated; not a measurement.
{"formula": "Sr3FeSb2O9", "space_group": "C2/m", "property": "Bader charges", "method": {"name": "r²SCAN+U (U = 2.5 eV on Fe), with Bader's analysis of the density", "program": "our DFT code", "known_error": "In our tests on over 100 crystals, our DFT code's and VASP's mean charges of an element differed by 0.01 e in the median, and by about 0.3 e at most, in perchlorates, where our DFT code's match a calculation with all the electrons."}, "notes": ["A Bader charge is not an oxidation state: in a salt it's usually smaller, and in an alloy it also counts how the atoms share the space.", "Our own script averages the atoms' charges, and gives any maximum of the density on a bond between two like atoms of a non-metal or metalloid to those atoms.", "Electrons between the atoms, as in an electride, count as an atom's unless the density has a maximum there.", "The values leave out spin–orbit coupling.", "The remaining notes are on the crystal's structure and ground state.", "r²SCAN+U can choose the wrong magnetic order, or give one to a crystal that really has none.", "With a U, an order of the d orbitals can distort a crystal far more than it really does."], "caution": "The crystal's structure or ground state is in some doubt; see the notes after the results.", "values": {"mean_charges_e": {"Sr": 1.64, "Fe": 1.53, "Sb": 3.06, "O": -1.4}, "mean_basin_volumes_Å3": {"Sr": 16.4, "Fe": 8.7, "Sb": 8.6, "O": 13.3}}, "structure": {"cell": {"a": 9.776, "b": 5.694, "c": 7.01, "beta": 91.44}, "sites": [["Sr", "2a", 0, 0, 0], ["Sr", "4i", 0.3337, 0, 0.3485], ["Fe", "2c", 0, 0, 0.5], ["Sb", "4i", 0.3291, 0, 0.8293], ["O", "2b", 0, 0.5, 0], ["O", "4e", 0.25, 0.25, 0], ["O", "4i", 0.1563, 0, 0.6892], ["O", "8j", 0.0967, 0.2563, 0.3281]], "relaxed_in": "r²SCAN+U (U = 2.5 eV on Fe)", "starting_structure": "a calculated one from the Alexandria database"}, "ground_state": {"method": "r²SCAN+U", "program": "our DFT code", "energy_above_hull_meV_per_atom": 57, "magnetic_order": "antiferromagnetic"}, "notes_on_the_results": {"notes": ["The remaining notes are on the crystal's structure and ground state.", "The crystal's relaxation began in space group P-3m1 with 15 atoms in the primitive cell, and didn't keep that symmetry.", "The ground state's Fermi level lies about 0.4 eV above a gap of about 1.0 eV, with 2 electrons between them for every 30 atoms.", "The crystal comes out as a metal with its U, which suits insulators: a U favours moments, and an order of charges or orbitals that would open a gap can be missed."]}, "run_times": {"this_property": ["Our DFT code, r²SCAN+U single point with Bader charges (30 atoms, 288 k-points, spin-polarised): 91 s on 16 vCPUs (AMD EPYC)."]}}